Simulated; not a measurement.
{"formula": "La8RuRhIr2", "space_group": "P2/m", "property": "plasma frequency and Fermi velocity", "method": {"name": "r²SCAN", "program": "The DFT code and BoltzTraP2 26.3.1", "known_error": "In our tests on 28 metals, its plasma frequencies missed the measured ones by 13% in the median and were mostly too high, most of all in the magnets Fe and FeSn, at 1.7 and 2.6 times the measured."}, "notes": ["BoltzTraP2 interpolated the bands from 2896 irreducible k-points. The sums over the Fermi surface are at 300 K, without spin–orbit coupling. The plasma frequency is Drude's, unscreened. All electrons are taken to have one mean free path λ, which isn't calculated. Correlations that make electrons heavier are left out."], "values": {"plasma_frequency_eV": 2.67, "rms_fermi_velocity_1e5_m_per_s": 3.49, "resistivity_times_mean_free_path_1e-16_ohm_m2": 25.3, "lowest_plasma_frequency_eV": 2.5, "highest_plasma_frequency_eV": 2.81, "resistivity_times_mean_free_path_along_best_axis_1e-16_ohm_m2": 23.0, "resistivity_times_mean_free_path_along_worst_axis_1e-16_ohm_m2": 29.0}, "structure": {"cell": {"a": 6.763, "b": 8.604, "c": 6.815, "beta": 89.96}, "sites": [["La", "2m", 0.2795, 0, 0.3261], ["La", "2n", 0.2829, 0.5, 0.3292], ["La", "4o", 0.2165, 0.2461, 0.8285], ["Ru", "1a", 0, 0, 0], ["Rh", "1b", 0, 0.5, 0], ["Ir", "2l", 0.5, 0.2503, 0.5]], "relaxed_in": "r²SCAN", "starting_structure": "a calculated one from the Alexandria database"}, "ground_state": {"method": "r²SCAN", "program": "dft", "energy_above_hull_meV_per_atom": 15, "magnetic_order": "none"}, "notes_on_the_results": {"notes": ["The plasma frequency is 2.81 eV along b, 2.69 at 9° from [10−1] and 2.50 at 9° from [101], with a root mean square of 2.67. On their own k-mesh, these sums have 0.74 states per eV and atom at the Fermi level.", "The resistivity times λ is 23.0 × 10⁻¹⁶ Ω m² along b, 24.6 at 19° from [10−1] and 29.0 at 20° from [101], with a harmonic mean of 25.3."]}, "run_times": {"this_property": ["r²SCAN single point with band energies, 11 runs (12 atoms, 108 k-points): from 21 s (bands at 65 k-points) to 88 s (bands at 1,098 k-points) on 16 vCPUs (AMD EPYC), summing to 8.8 min.", "BoltzTraP2, band interpolation and Boltzmann transport, 5 runs (12 atoms): from 2 s (8 bands, 65 irreducible k-points) to 53 s (8 bands, 2,896 irreducible k-points) on 4 vCPUs (AMD EPYC), summing to 66 s.", "Together these used 2.4 vCPU-hours."]}}